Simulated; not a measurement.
{"material": "HfC on BP(001)", "family": "semiconductors under one contact", "design": {"semiconductor": "BP", "face": "(001)", "contact": "HfC"}, "name": "HfC on BP(001)", "semiconductor": "BP", "semiconductor_face": "(001)", "contact": "HfC", "contact_structure": "rock salt", "contact_space_group": "Fm-3m", "spin": "none, so any magnetic order is left out", "terminating_element": null, "segregated_element": null, "method": "Periodic cells of alternating semiconductor and contact, each with two interfaces and its own orientation of the contact, which takes the strain. The learned potential PET-MAD chose each cell's endings and arrangement. Our DFT code then relaxed all but the semiconductor's middle in r²SCAN (PAW, 480 eV). A barrier joins r²SCAN's Fermi level to the bulk's HSE06 band edges through the electrostatic potential in that middle, with spin–orbit coupling in the valence edge. It and the interface energy are means of the cell's two interfaces. The interface energy is against the bulk semiconductor and the strained contact, whose strain energy is the learned potential's, at the chemical potentials given, which are in the middle of any range that is left free, and against the pure element for any added atoms. That with no reservoir has each cell at the potentials that favour it least, of those that the two crystals allow. A relaxation has settled once its forces are under 0.12 eV/Å and the next step promises under 0.03 eV, or once they are under 0.35 eV/Å and two steps have gained under 0.03 eV.", "check_against_measurements": {"summary": "The calculated electron barriers were compared with 84 published values, for cleanly laid metals and a few silicides on 16 semiconductors, and their difference between two semiconductors under one contact was 0.42 eV off (root mean square), or 0.38 eV without two partly finished cases. Diamond, SiC, GaN and ZnO were then set aside, as their barriers had been 0.6 to 1.2 eV off in separate checks of changing the contact, and on the other eleven it was 0.30 eV off, against 0.58 eV for predicting none, with barriers that were 0.16 eV too low on average, and nearly 0.4 eV on ZnS, ZnTe and CdTe. The difference between two contacts on one III–V crystal was worse than predicting none, and so was that between two nitrides or other such compounds on Si or Ge. On Ge, counting a later comparison, six of the seven contacts that were calculated under 0.35 eV measure 0.49 to 0.60. The ordered alloys, InAs, GaSb, AlSb, AlP, BP, BAs, BeTe, CdSe, the polar faces of CdS, compound contacts on any of these but Si and Ge, hole barriers, interface energies and the effect of changing the face are unchecked.", "properties": {"electron barrier": {"bar": "missed, with an error in a change of 0.42 eV, against a bar of 0.40 and 1.50 for predicting no change, once two partly finished cases are counted", "least_change_taken_as_resolved": "0.45 eV"}}, "failed": {"a barrier's change between two contacts on one III–V crystal": "an error in a change of 0.22 eV, against a bar of 0.40 and 0.17 for predicting no change", "a barrier's change between two nitrides or other such compounds on Si or Ge": "an error in a change of 0.36 eV, against a bar of 0.40 and 0.26 for predicting no change"}}, "notes": ["every interface is clean and at 0 K; the search lets the outer 3 to 4 Å of each crystal mix, which for a reactive metal can take up most or all of the contact, as that may be only 11 Å thick", "the search is short and can miss the lowest arrangement, and the barriers have no image lowering or band bending", "the k-mesh is shifted to leave out the zone's centre, so states at a band's very edge aren't sampled; a negative barrier means that the Fermi level lies in the band, and its size is rough", "VASP supplied the band edges' small steps from the k-mesh to the true extrema, and the spin–orbit shift"], "caution": "Some of these results are doubtful; see the notes after them.", "electron_barrier_eV": 0.79, "hole_barrier_eV": 1.16, "hse06_band_gap_eV": 1.95, "interface_energy_J_per_m2": 1.42, "interface_energy_with_no_reservoir_J_per_m2": 2.35, "values_are": "means over the cells", "cells_without_a_result": 0, "barrier_standard_error_eV": 0.12, "barrier_standard_error_is": "from the difference between a cell's two interfaces", "chemical_potentials_against_the_elements_eV": {"B": -0.48, "P": -0.48, "Hf": -1.14, "C": -1.14}, "cells": [{"contact_face": "(100)", "contact_strains_percent": [-2.3, -2.3], "area_angstrom2": 41.1, "formula": "C24B36Hf24P32", "electron_barrier_eV": 0.84, "hole_barrier_eV": 1.11, "interface_energy_J_per_m2": 1.53, "k_mesh": [4, 4, 1], "largest_force_eV_per_angstrom": 0.103, "relaxation_settled": true, "thickest_mixed_layer_angstrom": 0.0, "contact_atoms": 48, "contact_atoms_over_3.6_angstrom_from_the_semiconductors": 32, "structure_from_the_learned_potential": {"lattice_angstrom": [[6.409, 0.0, 0.0], [0.0, 6.409, 0.0], [1.61, -1.606, 32.838]], "species": ["C", "C", "C", "C", "Hf", "Hf", "Hf", "Hf", "Hf", "Hf", "Hf", "Hf", "C", "C", "C", "C", "B", "B", "B", "B", "P", "P", "P", "P", "B", "B", "B", "B", "P", "P", "P", "P", "B", "B", "B", "B", "P", "P", "P", "P", "B", "B", "B", "B", "P", "P", "P", "P", "B", "B", "B", "B", "P", "P", "P", "P", "B", "B", "B", "B", "P", "P", "P", "P", "B", "B", "B", "B", "P", "P", "P", "P", "B", "B", "B", "B", "P", "P", "P", "P", "B", "B", "B", "B", "C", "C", "C", "C", "Hf", "Hf", "Hf", "Hf", "Hf", "Hf", "Hf", "Hf", "C", "C", "C", "C", "C", "C", "C", "C", "Hf", "Hf", "Hf", "Hf", "C", "C", "C", "C", "Hf", "Hf", "Hf", "Hf"], "cartesian_positions_angstrom": [[1.597, 4.808, -12.876], [1.597, 1.603, -12.876], [4.802, 1.603, -12.876], [4.802, 4.808, -12.876], [-0.004, 3.208, -12.942], [-0.004, 0.004, -12.942], [3.2, 0.004, -12.942], [3.2, 3.208, -12.942], [4.803, 1.607, -10.67], [4.803, 4.812, -10.67], [1.598, 4.812, -10.67], [1.598, 1.607, -10.67], [3.201, 0.002, -10.652], [6.405, 3.206, -10.652], [3.201, 3.206, -10.652], [6.405, 0.002, -10.652], [-0.001, 6.41, -9.108], [3.202, 3.206, -9.108], [-0.001, 3.206, -9.108], [3.202, 6.411, -9.108], [0.002, 1.603, -7.963], [3.206, 4.808, -7.963], [3.207, 1.603, -7.963], [0.002, 4.807, -7.963], [1.604, 4.808, -6.794], [4.809, 1.603, -6.793], [1.604, 1.603, -6.794], [4.808, 4.808, -6.794], [1.604, 0.001, -5.67], [1.604, 3.205, -5.67], [4.808, 0.0, -5.67], [4.808, 3.205, -5.671], [3.206, 3.205, -4.534], [3.206, 0.0, -4.533], [6.41, 3.205, -4.533], [6.41, 0.0, -4.533], [3.205, 4.807, -3.399], [3.205, 1.602, -3.399], [6.409, 4.807, -3.399], [6.409, 1.602, -3.399], [4.807, 1.602, -2.266], [4.807, 4.807, -2.266], [1.602, 1.602, -2.266], [1.602, 4.807, -2.266], [4.807, 3.205, -1.133], [4.807, 0.0, -1.133], [1.602, 3.205, -1.133], [1.602, 0.0, -1.133], [0.0, 0.0, 0.0], [0.0, 3.205, 0.0], [3.205, 0.0, 0.0], [3.205, 3.205, 0.0], [0.0, 1.602, 1.133], [0.0, 4.807, 1.133], [3.205, 1.602, 1.133], [3.205, 4.807, 1.133], [1.602, 4.807, 2.266], [1.602, 1.602, 2.266], [4.807, 4.807, 2.266], [4.807, 1.602, 2.266], [1.602, 0.0, 3.399], [1.602, 3.205, 3.399], [4.807, 0.0, 3.399], [4.807, 3.205, 3.399], [3.204, 3.204, 4.533], [3.204, -0.0, 4.533], [-0.0, 3.204, 4.533], [-0.0, 0.0, 4.533], [3.203, 4.807, 5.669], [3.204, 1.602, 5.669], [-0.001, 4.807, 5.669], [-0.001, 1.602, 5.669], [1.601, 4.808, 6.794], [1.601, 1.603, 6.794], [4.806, 1.603, 6.794], [4.806, 4.807, 6.793], [1.602, 6.41, 7.962], [1.602, 3.205, 7.962], [4.806, 3.205, 7.961], [4.806, -0.0, 7.962], [3.203, 0.001, 9.106], [-0.001, 6.41, 9.106], [-0.002, 3.207, 9.106], [3.203, 3.206, 9.106], [3.203, 6.409, 10.65], [-0.001, 3.205, 10.65], [-0.001, 6.409, 10.65], [3.203, 3.205, 10.65], [4.806, 4.809, 10.669], [1.601, 4.809, 10.669], [4.806, 1.604, 10.67], [1.601, 1.604, 10.67], [3.204, 6.411, 12.945], [-0.0, 3.206, 12.945], [-0.0, 6.411, 12.945], [3.204, 3.206, 12.945], [1.601, 4.806, 12.874], [1.601, 1.601, 12.874], [4.805, 1.601, 12.874], [4.805, 4.806, 12.874], [-0.001, 6.407, 15.253], [-0.001, 3.202, 15.253], [3.204, 6.407, 15.253], [3.204, 3.202, 15.253], [1.603, 4.808, 15.263], [1.603, 1.603, 15.263], [4.808, 4.808, 15.263], [4.808, 1.603, 15.263], [4.807, 4.804, 17.585], [4.807, 1.6, 17.585], [1.603, 4.804, 17.585], [1.603, 1.6, 17.585], [0.002, 3.206, 17.579], [0.002, 6.41, 17.579], [3.206, 3.206, 17.579], [3.206, 6.41, 17.579]]}, "structure_relaxed_in_r2scan": {"lattice_angstrom": [[6.409, 0.0, 0.0], [0.0, 6.409, 0.0], [1.603, -1.605, 32.984]], "species": ["C", "C", "C", "C", "Hf", "Hf", "Hf", "Hf", "Hf", "Hf", "Hf", "Hf", "C", "C", "C", "C", "B", "B", "B", "B", "P", "P", "P", "P", "B", "B", "B", "B", "P", "P", "P", "P", "B", "B", "B", "B", "P", "P", "P", "P", "B", "B", "B", "B", "P", "P", "P", "P", "B", "B", "B", "B", "P", "P", "P", "P", "B", "B", "B", "B", "P", "P", "P", "P", "B", "B", "B", "B", "P", "P", "P", "P", "B", "B", "B", "B", "P", "P", "P", "P", "B", "B", "B", "B", "C", "C", "C", "C", "Hf", "Hf", "Hf", "Hf", "Hf", "Hf", "Hf", "Hf", "C", "C", "C", "C", "C", "C", "C", "C", "Hf", "Hf", "Hf", "Hf", "C", "C", "C", "C", "Hf", "Hf", "Hf", "Hf"], "cartesian_positions_angstrom": [[1.601, 4.808, -12.958], [1.601, 1.603, -12.958], [4.805, 1.603, -12.958], [4.805, 4.808, -12.958], [-0.002, 3.205, -13.032], [-0.002, 0.001, -13.032], [3.203, 0.001, -13.032], [3.203, 3.205, -13.032], [4.806, 1.603, -10.744], [4.806, 4.808, -10.744], [1.601, 4.808, -10.744], [1.601, 1.603, -10.744], [3.203, 0.0, -10.674], [6.408, 3.205, -10.674], [3.203, 3.205, -10.674], [6.408, 0.0, -10.674], [-0.001, 6.409, -9.117], [3.203, 3.204, -9.117], [-0.001, 3.204, -9.117], [3.203, 6.409, -9.117], [-0.0, 1.602, -7.97], [3.205, 4.807, -7.97], [3.205, 1.602, -7.97], [-0.0, 4.807, -7.97], [1.602, 4.807, -6.798], [4.807, 1.602, -6.797], [1.602, 1.603, -6.798], [4.807, 4.807, -6.797], [1.602, 0.0, -5.67], [1.602, 3.205, -5.669], [4.807, 0.0, -5.668], [4.807, 3.205, -5.669], [3.205, 3.205, -4.531], [3.204, 0.0, -4.531], [6.409, 3.205, -4.531], [6.41, 0.0, -4.531], [3.205, 4.807, -3.399], [3.205, 1.602, -3.399], [6.409, 4.807, -3.399], [6.409, 1.602, -3.399], [4.807, 1.602, -2.266], [4.807, 4.807, -2.266], [1.602, 1.602, -2.266], [1.602, 4.807, -2.266], [4.807, 3.205, -1.133], [4.807, 0.0, -1.133], [1.602, 3.205, -1.133], [1.602, 0.0, -1.133], [0.0, 0.0, 0.0], [0.0, 3.205, 0.0], [3.205, 0.0, 0.0], [3.205, 3.205, 0.0], [0.0, 1.602, 1.133], [0.0, 4.807, 1.133], [3.205, 1.602, 1.133], [3.205, 4.807, 1.133], [1.602, 4.807, 2.266], [1.602, 1.602, 2.266], [4.807, 4.807, 2.266], [4.807, 1.602, 2.266], [1.602, 0.0, 3.399], [1.602, 3.205, 3.399], [4.807, 0.0, 3.399], [4.807, 3.205, 3.399], [3.204, 3.204, 4.529], [3.204, -0.0, 4.529], [-0.0, 3.205, 4.529], [-0.0, -0.001, 4.529], [3.204, 4.806, 5.663], [3.204, 1.602, 5.664], [-0.001, 4.806, 5.665], [-0.001, 1.602, 5.662], [1.602, 4.806, 6.79], [1.601, 1.602, 6.79], [4.807, 1.602, 6.79], [4.806, 4.806, 6.79], [1.601, 6.409, 7.96], [1.601, 3.203, 7.96], [4.806, 3.204, 7.96], [4.806, -0.001, 7.96], [3.203, -0.001, 9.104], [-0.002, 6.409, 9.104], [-0.002, 3.204, 9.104], [3.203, 3.204, 9.104], [3.204, 6.408, 10.66], [-0.001, 3.203, 10.66], [-0.001, 6.408, 10.66], [3.204, 3.203, 10.66], [4.806, 4.806, 10.726], [1.601, 4.806, 10.726], [4.806, 1.601, 10.726], [1.601, 1.601, 10.726], [3.204, 6.408, 13.011], [-0.001, 3.203, 13.011], [-0.001, 6.408, 13.011], [3.204, 3.203, 13.011], [1.602, 4.806, 12.939], [1.602, 1.601, 12.939], [4.806, 1.601, 12.939], [4.806, 4.806, 12.939], [-0.0, 6.408, 15.303], [-0.0, 3.204, 15.303], [3.204, 6.408, 15.303], [3.204, 3.204, 15.303], [1.602, 4.805, 15.321], [1.602, 1.601, 15.321], [4.806, 4.805, 15.321], [4.806, 1.601, 15.321], [4.807, 4.806, 17.656], [4.807, 1.601, 17.656], [1.602, 4.806, 17.656], [1.602, 1.601, 17.656], [-0.001, 3.203, 17.636], [-0.001, 6.408, 17.636], [3.204, 3.203, 17.636], [3.204, 6.408, 17.636]]}}, {"contact_face": "(110)", "contact_strains_percent": [3.6, -2.3], "area_angstrom2": 61.6, "formula": "C25B60Hf32P67", "electron_barrier_eV": 0.74, "hole_barrier_eV": 1.21, "interface_energy_J_per_m2": 1.31, "rough_electron_barriers_at_the_semiconductors_upper_and_lower_faces_from_the_field_in_its_middle_eV": [0.98, 0.49], "k_mesh": [4, 4, 1], "largest_force_eV_per_angstrom": 0.091, "relaxation_settled": true, "thickest_mixed_layer_angstrom": 0.0, "contact_atoms": 57, "contact_atoms_over_3.6_angstrom_from_the_semiconductors": 34, "structure_from_the_learned_potential": {"lattice_angstrom": [[6.409, 0.0, 0.0], [0.0, 9.614, 0.0], [1.257, -2.401, 37.358]], "species": ["C", "C", "Hf", "Hf", "Hf", "Hf", "C", "C", "Hf", "Hf", "C", "C", "C", "C", "Hf", "Hf", "Hf", "Hf", "Hf", "Hf", "P", "P", "P", "P", "P", "P", "B", "B", "B", "B", "B", "B", "P", "P", "P", "P", "P", "P", "B", "B", "B", "B", "B", "B", "P", "P", "P", "P", "P", "P", "B", "B", "B", "B", "B", "B", "P", "P", "P", "P", "P", "P", "B", "B", "B", "B", "B", "B", "P", "P", "P", "P", "P", "P", "B", "B", "B", "B", "B", "B", "P", "P", "P", "P", "P", "P", "B", "B", "B", "B", "B", "B", "P", "P", "P", "P", "P", "P", "B", "B", "B", "B", "B", "B", "P", "P", "P", "P", "P", "P", "B", "B", "B", "B", "B", "B", "P", "P", "P", "P", "P", "P", "B", "B", "B", "B", "B", "B", "P", "P", "P", "P", "P", "P", "B", "B", "B", "B", "B", "B", "P", "P", "P", "P", "P", "P", "P", "C", "Hf", "Hf", "Hf", "Hf", "C", "C", "C", "C", "Hf", "Hf", "Hf", "Hf", "C", "C", "C", "C", "Hf", "Hf", "Hf", "Hf", "C", "C", "C", "C", "Hf", "Hf", "Hf", "Hf", "C", "C", "C", "C", "Hf", "Hf", "Hf", "Hf"], "cartesian_positions_angstrom": [[1.607, 1.603, -17.003], [4.812, 1.603, -17.003], [4.81, 4.018, -16.987], [1.606, 4.018, -16.99], [4.812, 8.798, -16.975], [1.607, 8.798, -16.976], [4.812, 6.406, -16.861], [1.607, 6.406, -16.861], [3.208, 1.601, -15.517], [6.413, 1.601, -15.517], [3.208, 3.959, -15.332], [6.412, 3.959, -15.333], [6.412, 8.855, -15.326], [3.208, 8.855, -15.326], [3.209, 6.408, -15.303], [0.004, 6.408, -15.304], [4.808, 3.777, -13.794], [1.604, 3.777, -13.794], [4.806, 9.04, -13.788], [1.601, 9.04, -13.788], [3.209, 1.601, -12.711], [6.413, 1.601, -12.711], [3.207, 7.524, -12.394], [6.412, 7.524, -12.394], [3.208, 5.29, -12.395], [6.412, 5.29, -12.395], [4.811, 1.604, -11.484], [1.606, 1.604, -11.484], [1.606, 7.936, -11.286], [4.81, 7.936, -11.286], [1.606, 4.882, -11.285], [4.811, 4.882, -11.284], [1.606, 0.008, -10.273], [4.81, 0.008, -10.272], [1.605, 3.198, -10.272], [4.81, 3.198, -10.272], [4.809, 6.41, -10.068], [1.604, 6.41, -10.068], [3.208, 9.617, -9.123], [6.412, 9.618, -9.123], [3.207, 3.203, -9.122], [0.002, 3.203, -9.122], [3.207, 6.41, -8.984], [6.411, 6.41, -8.984], [3.207, 1.603, -7.973], [6.412, 1.603, -7.972], [3.207, 4.778, -7.921], [0.002, 8.042, -7.921], [6.411, 4.778, -7.921], [3.206, 8.041, -7.921], [1.604, 1.603, -6.827], [4.809, 1.603, -6.827], [4.809, 8.034, -6.794], [1.604, 4.786, -6.793], [4.809, 4.787, -6.793], [1.604, 8.034, -6.793], [1.603, 3.192, -5.667], [1.603, 6.41, -5.676], [1.603, 0.013, -5.667], [4.808, 3.193, -5.667], [4.808, 6.41, -5.676], [4.808, 0.013, -5.667], [3.206, 0.006, -4.533], [3.206, 3.199, -4.533], [3.205, 6.41, -4.537], [6.41, 0.006, -4.533], [6.41, 3.199, -4.533], [6.41, 6.41, -4.537], [3.205, 1.602, -3.399], [3.205, 4.807, -3.399], [3.205, 8.012, -3.399], [6.409, 1.602, -3.399], [6.409, 4.807, -3.399], [6.409, 8.012, -3.399], [4.807, 8.012, -2.266], [4.807, 1.602, -2.266], [4.807, 4.807, -2.266], [1.602, 8.012, -2.266], [1.602, 1.602, -2.266], [1.602, 4.807, -2.266], [4.807, 9.614, -1.133], [4.807, 3.205, -1.133], [4.807, 6.409, -1.133], [1.602, 9.614, -1.133], [1.602, 3.205, -1.133], [1.602, 6.409, -1.133], [0.0, 6.409, 0.0], [0.0, 0.0, 0.0], [0.0, 3.205, 0.0], [3.205, 6.409, 0.0], [3.205, 0.0, 0.0], [3.205, 3.205, 0.0], [0.0, 8.012, 1.133], [0.0, 1.602, 1.133], [0.0, 4.807, 1.133], [3.205, 8.012, 1.133], [3.205, 1.602, 1.133], [3.205, 4.807, 1.133], [1.602, 4.807, 2.266], [1.602, 8.012, 2.266], [1.602, 1.602, 2.266], [4.807, 4.807, 2.266], [4.807, 8.012, 2.266], [4.807, 1.602, 2.266], [1.602, 6.409, 3.399], [1.602, 0.0, 3.399], [1.602, 3.205, 3.399], [4.807, 6.409, 3.399], [4.807, 0.0, 3.399], [4.807, 3.205, 3.399], [3.207, 3.207, 4.54], [3.216, 6.409, 4.543], [3.207, -0.002, 4.541], [-0.004, 3.21, 4.53], [-0.008, 6.409, 4.522], [-0.004, -0.006, 4.53], [3.211, 4.807, 5.686], [3.211, 8.01, 5.686], [3.218, 1.602, 5.676], [-0.014, 4.819, 5.661], [-0.014, 7.998, 5.661], [-0.002, 1.602, 5.65], [1.579, 7.981, 6.78], [1.579, 4.838, 6.779], [1.591, 1.602, 6.776], [4.835, 1.602, 6.813], [4.822, 8.008, 6.841], [4.822, 4.808, 6.842], [1.606, 3.236, 7.874], [1.605, 9.582, 7.874], [1.532, 6.408, 7.956], [4.749, 6.407, 7.992], [4.873, 0.024, 7.981], [4.874, 3.178, 7.982], [3.206, 3.253, 8.969], [3.205, 9.566, 8.969], [3.102, 6.407, 9.12], [6.338, 6.407, 9.13], [0.107, 9.585, 9.151], [0.108, 3.233, 9.153], [2.967, 1.603, 9.909], [3.068, 4.77, 10.225], [3.066, 8.046, 10.221], [6.305, 7.995, 10.279], [6.305, 4.822, 10.284], [0.764, 1.605, 10.313], [4.353, 1.607, 11.613], [1.062, 1.607, 12.134], [1.282, 8.969, 12.229], [1.284, 3.861, 12.242], [4.499, 8.626, 12.253], [4.501, 4.203, 12.265], [2.864, 8.763, 13.744], [2.866, 4.057, 13.762], [6.104, 8.768, 13.752], [6.104, 4.052, 13.769], [2.848, 1.609, 13.848], [6.065, 1.61, 13.901], [2.888, 6.41, 13.981], [6.071, 6.41, 13.991], [1.248, 1.608, 15.405], [4.438, 1.608, 15.422], [1.271, 6.406, 15.465], [4.475, 6.406, 15.473], [1.268, 8.82, 15.476], [1.267, 4.006, 15.5], [4.468, 3.988, 15.502], [4.468, 8.841, 15.478], [6.069, 4.003, 17.123], [6.069, 8.817, 17.075], [2.869, 4.004, 17.124], [2.869, 8.817, 17.076], [2.87, 6.399, 17.154], [2.858, 1.618, 17.111], [6.073, 6.399, 17.155], [6.062, 1.618, 17.12], [4.463, 1.614, 18.74], [4.468, 6.396, 18.758], [1.258, 1.614, 18.74], [1.264, 6.396, 18.757], [1.263, 4.003, 18.768], [1.263, 8.824, 18.694], [4.468, 4.004, 18.771], [4.468, 8.824, 18.696]]}, "structure_relaxed_in_r2scan": {"lattice_angstrom": [[6.409, 0.0, 0.0], [0.0, 9.614, 0.0], [1.27, -2.402, 37.377]], "species": ["C", "C", "Hf", "Hf", "Hf", "Hf", "C", "C", "Hf", "Hf", "C", "C", "C", "C", "Hf", "Hf", "Hf", "Hf", "Hf", "Hf", "P", "P", "P", "P", "P", "P", "B", "B", "B", "B", "B", "B", "P", "P", "P", "P", "P", "P", "B", "B", "B", "B", "B", "B", "P", "P", "P", "P", "P", "P", "B", "B", "B", "B", "B", "B", "P", "P", "P", "P", "P", "P", "B", "B", "B", "B", "B", "B", "P", "P", "P", "P", "P", "P", "B", "B", "B", "B", "B", "B", "P", "P", "P", "P", "P", "P", "B", "B", "B", "B", "B", "B", "P", "P", "P", "P", "P", "P", "B", "B", "B", "B", "B", "B", "P", "P", "P", "P", "P", "P", "B", "B", "B", "B", "B", "B", "P", "P", "P", "P", "P", "P", "B", "B", "B", "B", "B", "B", "P", "P", "P", "P", "P", "P", "B", "B", "B", "B", "B", "B", "P", "P", "P", "P", "P", "P", "P", "C", "Hf", "Hf", "Hf", "Hf", "C", "C", "C", "C", "Hf", "Hf", "Hf", "Hf", "C", "C", "C", "C", "Hf", "Hf", "Hf", "Hf", "C", "C", "C", "C", "Hf", "Hf", "Hf", "Hf", "C", "C", "C", "C", "Hf", "Hf", "Hf", "Hf"], "cartesian_positions_angstrom": [[1.605, 1.606, -17.042], [4.809, 1.605, -17.042], [4.806, 4.043, -17.01], [1.604, 4.043, -17.012], [4.81, 8.773, -16.999], [1.604, 8.773, -16.998], [4.809, 6.408, -16.876], [1.606, 6.406, -16.876], [3.207, 1.603, -15.577], [6.412, 1.605, -15.578], [3.206, 3.919, -15.349], [6.411, 3.922, -15.348], [6.412, 8.899, -15.342], [3.207, 8.899, -15.342], [3.207, 6.407, -15.294], [0.003, 6.406, -15.292], [4.809, 3.76, -13.812], [1.603, 3.759, -13.812], [4.808, 9.062, -13.807], [1.604, 9.061, -13.807], [3.207, 1.604, -12.723], [6.412, 1.604, -12.723], [3.207, 7.534, -12.4], [6.412, 7.536, -12.398], [3.207, 5.281, -12.399], [6.412, 5.282, -12.4], [4.81, 1.602, -11.488], [1.605, 1.602, -11.488], [1.605, 7.931, -11.282], [4.809, 7.931, -11.282], [1.604, 4.887, -11.283], [4.809, 4.886, -11.283], [1.605, 0.005, -10.275], [4.809, 0.005, -10.276], [1.604, 3.199, -10.275], [4.809, 3.199, -10.275], [4.809, 6.408, -10.082], [1.604, 6.409, -10.082], [3.207, 9.618, -9.118], [6.411, 9.618, -9.119], [3.206, 3.201, -9.119], [0.002, 3.2, -9.119], [3.207, 6.408, -8.989], [6.411, 6.409, -8.989], [3.206, 1.603, -7.974], [6.411, 1.602, -7.973], [3.206, 4.78, -7.924], [0.002, 8.039, -7.926], [6.411, 4.779, -7.925], [3.205, 8.038, -7.925], [1.604, 1.602, -6.826], [4.808, 1.602, -6.827], [4.808, 8.03, -6.797], [1.604, 4.788, -6.795], [4.809, 4.788, -6.796], [1.603, 8.03, -6.796], [1.603, 3.193, -5.667], [1.603, 6.409, -5.674], [1.603, 0.011, -5.667], [4.808, 3.193, -5.668], [4.808, 6.41, -5.675], [4.808, 0.01, -5.668], [3.205, 0.006, -4.533], [3.206, 3.199, -4.533], [3.206, 6.409, -4.536], [6.409, 0.006, -4.533], [6.41, 3.199, -4.533], [6.409, 6.409, -4.537], [3.205, 1.602, -3.399], [3.205, 4.807, -3.399], [3.205, 8.012, -3.399], [6.409, 1.602, -3.399], [6.409, 4.807, -3.399], [6.409, 8.012, -3.399], [4.807, 8.012, -2.266], [4.807, 1.602, -2.266], [4.807, 4.807, -2.266], [1.602, 8.012, -2.266], [1.602, 1.602, -2.266], [1.602, 4.807, -2.266], [4.807, 9.614, -1.133], [4.807, 3.205, -1.133], [4.807, 6.409, -1.133], [1.602, 9.614, -1.133], [1.602, 3.205, -1.133], [1.602, 6.409, -1.133], [0.0, 6.409, 0.0], [0.0, 0.0, 0.0], [0.0, 3.205, 0.0], [3.205, 6.409, 0.0], [3.205, 0.0, 0.0], [3.205, 3.205, 0.0], [0.0, 8.012, 1.133], [0.0, 1.602, 1.133], [0.0, 4.807, 1.133], [3.205, 8.012, 1.133], [3.205, 1.602, 1.133], [3.205, 4.807, 1.133], [1.602, 4.807, 2.266], [1.602, 8.012, 2.266], [1.602, 1.602, 2.266], [4.807, 4.807, 2.266], [4.807, 8.012, 2.266], [4.807, 1.602, 2.266], [1.602, 6.409, 3.399], [1.602, 0.0, 3.399], [1.602, 3.205, 3.399], [4.807, 6.409, 3.399], [4.807, 0.0, 3.399], [4.807, 3.205, 3.399], [3.205, 3.207, 4.542], [3.215, 6.409, 4.547], [3.205, -0.001, 4.543], [-0.005, 3.212, 4.531], [-0.007, 6.409, 4.524], [-0.005, -0.007, 4.531], [3.209, 4.806, 5.691], [3.208, 8.013, 5.691], [3.21, 1.603, 5.679], [-0.015, 4.82, 5.664], [-0.015, 7.998, 5.664], [-0.006, 1.602, 5.649], [1.576, 7.986, 6.789], [1.576, 4.832, 6.789], [1.581, 1.603, 6.778], [4.828, 1.602, 6.81], [4.82, 8.012, 6.844], [4.821, 4.806, 6.844], [1.597, 3.228, 7.885], [1.597, 9.591, 7.884], [1.535, 6.408, 7.963], [4.745, 6.409, 7.992], [4.864, 0.028, 7.978], [4.865, 3.176, 7.978], [3.203, 3.249, 8.974], [3.202, 9.57, 8.974], [3.098, 6.406, 9.131], [6.333, 6.407, 9.128], [0.092, 9.591, 9.168], [0.091, 3.229, 9.17], [2.985, 1.603, 9.921], [3.059, 4.759, 10.225], [3.058, 8.055, 10.217], [6.303, 7.989, 10.271], [6.299, 4.828, 10.28], [0.756, 1.605, 10.324], [4.349, 1.606, 11.624], [1.091, 1.609, 12.13], [1.3, 8.916, 12.208], [1.302, 3.918, 12.212], [4.507, 8.62, 12.241], [4.509, 4.204, 12.245], [2.888, 8.777, 13.75], [2.89, 4.047, 13.768], [6.11, 8.786, 13.752], [6.109, 4.039, 13.771], [2.842, 1.614, 13.853], [6.088, 1.614, 13.894], [2.896, 6.406, 13.98], [6.091, 6.406, 13.974], [1.25, 1.611, 15.404], [4.455, 1.611, 15.43], [1.281, 6.408, 15.474], [4.487, 6.408, 15.461], [1.278, 8.817, 15.461], [1.278, 4.008, 15.487], [4.478, 3.978, 15.474], [4.478, 8.85, 15.448], [6.08, 4.008, 17.13], [6.08, 8.818, 17.079], [2.875, 4.007, 17.13], [2.876, 8.819, 17.079], [2.879, 6.397, 17.152], [2.869, 1.617, 17.111], [6.078, 6.397, 17.152], [6.07, 1.617, 17.115], [4.473, 1.618, 18.734], [4.478, 6.401, 18.752], [1.27, 1.616, 18.732], [1.274, 6.4, 18.75], [1.272, 4.003, 18.751], [1.272, 8.821, 18.666], [4.476, 4.002, 18.752], [4.477, 8.822, 18.667]]}}], "notes_on_the_results": {"notes": ["in cell 2 the two interfaces together are rich in the semiconductor's anions, as the search could choose among a face's endings and add atoms; a real contact with fewer to draw on could have another barrier", "the search could add or remove atoms at the chemical potentials given, as if from a reservoir, and the interface energy includes what that gained; had the two crystals been their only source, with pure elements left over, the same cells would give 2.35 J/m², or less if those elements reacted in turn"]}, "run_times": ["structure search with the learned potential PET-MAD, 3 runs (116 to 184 atoms): 640 to 936 s each on 16 vCPUs (AMD EPYC).", "r²SCAN relaxation in our DFT code, 2 runs (116 to 184 atoms): 48 to 106 s each on 16 vCPUs (AMD EPYC).", "r²SCAN single point in our DFT code (116 atoms): 460 s on 16 vCPUs (Intel Xeon).", "r²SCAN single point in our DFT code (184 atoms): 187 s on 16 vCPUs (AMD EPYC)."]}